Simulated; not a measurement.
{"formula": "InCl5", "space_group": "P2/m", "property": "relaxed structure and formation energy", "method": {"name": "r²SCAN+rVV10", "program": "dft", "known_error": "On layered crystals in our tests, it missed measured formation enthalpies by 0.08 eV per atom and volumes by 1.9% on average. Its competing phases and elements may have used any of our builds. Put on one zero, their energies agreed within 0.13 meV per atom in nine of ten, but about one magnetic run in fifty ended in another state."}, "notes": ["The hull is built from a list of measured and predicted phases of these elements, in the same method. Most of those were relaxed by a learned potential and then loosely by DFT, which in a few left the potential's cell as it was.", "A label such as Cl1 counts that element's sites, in the structure's order.", "The formation energy is relative to fcc In and Cl₂ molecules.", "The gap of a halide in r²SCAN+rVV10 is typically 25 to 35% too narrow, by our tests."], "values": {"formation_energy_eV_per_atom": -0.969, "energy_above_hull_meV_per_atom": 74, "cohesive_energy_eV_per_atom": 2.5, "band_gap_eV": 2.27, "gap_is_direct": false, "least_direct_gap_eV": 2.3, "density_g_per_cm3": 2.95, "volume_Å3_per_atom": 27.4, "magnetic_order": "none", "dimensions_of_bonding": 2, "is_polar": false, "nearest_neighbours_Å": {"Cl–Cl": 2.0, "In–Cl": 2.51}, "neighbours": {"In": "6 Cl (2 at 2.51, 2 at 2.52 and 2 at 2.57 Å) [InCl₆ octahedron, angles 86 to 94°]", "Cl1": "2 In at 2.57 Å (180° apart)", "Cl2": "2 In at 2.51 and 2.52 Å (94° apart)", "Cl3": "1 Cl at 2.00 Å"}, "shortest_distances_of_other_pairs_Å": {"In–In": 3.68}, "lowest_mixture_of_other_formulas": [{"formula": "InCl3", "space_group": "C2/m", "share_of_atoms": 0.667, "formation_energy_eV_per_atom": -1.461, "structure_is_by_analogy": true}, {"formula": "Cl2", "space_group": "Cmce", "share_of_atoms": 0.333, "formation_energy_eV_per_atom": -0.207, "structure_is_from": "the Materials Project"}], "energy_above_that_mixture_meV_per_atom": 74}, "structure": {"cell": {"a": 3.684, "b": 5.137, "c": 8.706, "beta": 93.8}, "sites": [["In", "1a", 0, 0, 0], ["Cl", "1b", 0, 0.5, 0], ["Cl", "2m", 0.4707, 0, 0.8025], ["Cl", "2n", 0.0726, 0.5, 0.3916]], "relaxed_in": "r²SCAN+rVV10", "before_relaxation": {"source": "a calculated one from the Alexandria database", "space_group": "Pm", "cell": {"a": 3.746, "b": 5.142, "c": 11.082, "beta": 98.95}, "sites": [["In", "1a", 0, 0, 0], ["Cl", "1a", 0.4266, 0, 0.8408], ["Cl", "1a", 0.5723, 0, 0.1591], ["Cl", "1b", 0.1274, 0.5, 0.5863], ["Cl", "1b", 0.9147, 0.5, 0.4099], ["Cl", "1b", 0.9961, 0.5, 0.0001]]}}, "notes_on_the_results": {"notes": ["DFT reaches this structure both by itself and after a learned potential has taken the relaxation's first steps. No distortion of lower symmetry was looked for, except any that an order of spins or orbitals brings, so the crystal may be unstable against one.", "The crystal's relaxation began in space group Pm with 6 atoms in the primitive cell, and ended within 0.03 Å of the higher symmetry of space group P2/m.", "Through its 6 Cl, In shares edges with 2 In, and corners with 2 In (In–Cl–In 180°).", "The strongest bonds, judged by their lengths, form layers and separate Cl₂ groups, and the shortest contact between those is Cl–Cl at 3.40 Å.", "No other structure of this formula was found to lie lower.", "No moments survive from a start with parallel spins.", "The band gap is indirect, from the zone-boundary point k = (0, 0.5, 0.5) to Γ. The least direct gap lies at the zone-boundary point k = (0, 0, 0.5). Here k is in the reciprocal axes of the conventional cell."]}, "run_times": {"relaxation_and_ground_state": ["The learned potential PET-MAD, first guess at the structure, which DFT may not use (6 atoms): 11 s on 4 vCPUs (AMD EPYC).", "r²SCAN+rVV10 single point, 2 runs (6 atoms, spin-polarised): 13 s (48 k-points) and 14 s (60 k-points) on 4 vCPUs (Intel Xeon).", "r²SCAN+rVV10 relaxation, 4 runs (6 atoms): from 12 s (60 k-points, 2 steps) to 25 s (60 k-points, 8 steps) on 4 vCPUs (Intel Xeon), summing to 71 s.", "r²SCAN+rVV10 relaxation (6 atoms, 240 k-points, 2 steps): 6 s on 16 vCPUs (Intel Xeon).", "r²SCAN+rVV10 single point with band energies, 2 runs (6 atoms, 60 k-points): 10 s (bands at 30 k-points) and 17 s (bands at 135 k-points) on 4 vCPUs (Intel Xeon).", "Together these used 11 vCPU-minutes."]}}